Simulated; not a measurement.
{"formula": "Ni12Sn3As", "space_group": "P4/mmm", "property": "plasma frequency and Fermi velocity", "method": {"name": "r²SCAN", "program": "The DFT code and BoltzTraP2 26.3.1", "known_error": "In our tests on 28 metals, its plasma frequencies missed the measured ones by 13% in the median and were mostly too high, most of all in the magnets Fe and FeSn, at 1.7 and 2.6 times the measured."}, "notes": ["BoltzTraP2 interpolated the bands from 693 irreducible k-points. The sums over the Fermi surface are at 300 K, without spin–orbit coupling. The plasma frequency is Drude's, unscreened. All electrons are taken to have one mean free path λ, which isn't calculated. Correlations that make electrons heavier are left out."], "values": {"plasma_frequency_eV": 2.07, "rms_fermi_velocity_1e5_m_per_s": 2.53, "resistivity_times_mean_free_path_1e-16_ohm_m2": 31.9, "lowest_plasma_frequency_eV": 1.63, "highest_plasma_frequency_eV": 2.26, "resistivity_times_mean_free_path_along_best_axis_1e-16_ohm_m2": 26.4, "resistivity_times_mean_free_path_along_worst_axis_1e-16_ohm_m2": 55.3}, "structure": {"cell": {"a": 3.658, "c": 14.577}, "sites": [["Ni", "1a", 0, 0, 0], ["Ni", "1b", 0, 0, 0.5], ["Ni", "2g", 0, 0, 0.2567], ["Ni", "4i", 0, 0.5, 0.1276], ["Ni", "4i", 0, 0.5, 0.3846], ["Sn", "1c", 0.5, 0.5, 0], ["Sn", "2h", 0.5, 0.5, 0.254], ["As", "1d", 0.5, 0.5, 0.5]], "relaxed_in": "r²SCAN", "starting_structure": "a calculated one from the Alexandria database"}, "ground_state": {"method": "r²SCAN", "program": "dft", "energy_above_hull_meV_per_atom": 22, "magnetic_order": "none"}, "notes_on_the_results": {"notes": ["The plasma frequency is 2.26 eV in the ab plane and 1.63 along c, with a root mean square of 2.07. On their own k-mesh, these sums have 0.31 states per eV and atom at the Fermi level.", "The resistivity times λ is 26.4 × 10⁻¹⁶ Ω m² in the ab plane and 55.3 along c, with a harmonic mean of 31.9."]}, "run_times": {"this_property": ["r²SCAN single point with band energies, 8 runs (16 atoms, 256 k-points): from 15 s (bands at 56 k-points) to 65 s (bands at 346 k-points) on 16 vCPUs, summing to 5.2 min.", "BoltzTraP2, band interpolation and Boltzmann transport, 4 runs (16 atoms, 14 bands): from 3 s (56 irreducible k-points) to 6 s (693 irreducible k-points) on 4 vCPUs (Intel Xeon), summing to 17 s.", "Together these used 85 vCPU-minutes."]}}